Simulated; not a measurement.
{"formula": "Zr3CoZn", "space_group": "C2/m", "property": "orbital make-up of the electronic states", "method": {"name": "r²SCAN, with Löwdin's projections of the states", "program": "our DFT code", "known_error": "In our tests on 61 crystals, our DFT code and VASP agreed within 0.05 eV on a centre and 1 point on a share nine times in ten, but another choice of orbitals often changes a share by 10 to 60% of itself, and typically moves a centre by 0.1 eV, or by 0.3 for an early metal's d and 0.7 for a metal's p."}, "notes": ["Our DFT code projects the states on free atoms' orbitals, made orthogonal by Löwdin's method, and our own script averages over energy, so counts and shares are approximate.", "A shell's centre is the mean energy of the middle 80% of its filled states, over all its element's atoms, and its marks are the means around their 10% and 90% points. Its count includes its share of the bonds, so a formally empty shell has one too.", "In our tests against measurement (in arXiv:1505.05245 and arXiv:2007.11150), r²SCAN put the d states of Zn and Cd 1.6 to 3.2 eV too high.", "Energies are from the Fermi level, and states are counted down to −12 eV, or −17 for Zr 4d and Zn 3d. A shell may have gaps between its marks, so its centre is a mean and needn't be a level. Weight in a distant band can pull a mark far out, and the centre too.", "Densities of states are of both spins, and are converged to about 5%, except beside narrow peaks and in dips. Those at the Fermi level are averaged over about 0.1 eV, so beside a steep edge they take in its tail.", "The rest of the states lies in shells that aren't named, such as most elements' outer s, or in no orbital, as between the atoms. Most metals' empty p shells aren't projected on, so their neighbours' counts and shares take in part of that weight.", "The remaining notes are on the crystal's structure and ground state.", "r²SCAN puts the magnetic metals Cr, Fe and Co too low in energy beside many of their compounds, so one that has been made can seem unstable, most of all where that element is among its competing phases."], "structure": {"cell": {"a": 9.187, "b": 6.009, "c": 7.662, "beta": 115.5}, "sites": [["Zr", "4i", 0.0217, 0, 0.2316], ["Zr", "4i", 0.2964, 0, 0.6818], ["Zr", "4i", 0.3071, 0, 0.1193], ["Co", "4g", 0, 0.2971, 0], ["Zn", "4h", 0, 0.2962, 0.5]], "relaxed_in": "r²SCAN", "starting_structure": "a calculated one from the Alexandria database"}, "values": {"filled_shells": {"Zr 4d": {"electrons_per_atom": 3.2, "centre_eV": -1.68, "lower_mark_eV": -3.7, "upper_mark_eV": -0.3}, "Co 3d": {"electrons_per_atom": 7.9, "centre_eV": -2.11, "lower_mark_eV": -3.1, "upper_mark_eV": -0.9}, "Zn 3d": {"electrons_per_atom": 9.9, "centre_eV": -7.18, "lower_mark_eV": -7.5, "upper_mark_eV": -6.9}}, "states_at_the_fermi_level_per_eV_per_atom": 1.05, "mean_states_per_eV_per_atom_in_ranges_from_the_fermi_level": {"−1.5 to 0 eV": 1.04, "−0.3 to 0 eV": 1.06, "0 to 0.3 eV": 0.95, "0 to 1.5 eV": 0.96}, "shares_at_the_fermi_level_percent": {"Zr 4d": 69, "Co 3d": 15, "the rest": 15}, "states_at_the_fermi_level_per_eV_per_atom_of_its_element": {"Zr 4d": 1.22, "Co 3d": 0.79, "Zn 3d": 0.024}}, "ground_state": {"method": "r²SCAN", "program": "our DFT code", "energy_above_hull_meV_per_atom": 114, "magnetic_order": "none"}, "notes_on_the_results": {"notes": ["Within 1.5 eV of the Fermi level the density of states, per eV and atom and averaged over about 0.1 eV, is highest (1.24) at the lower end of that range. Within 1.5 eV of the Fermi level it is lowest (0.77) at +0.90 eV."]}, "run_times": {"this_property": ["Our DFT code, r²SCAN single point with density of states (10 atoms, 8×8×8 k-mesh, 15×15×15 k-mesh for the density of states): 45 s on 16 vCPUs (AMD EPYC)."]}}